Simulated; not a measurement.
{"formula": "Y3Mg4", "space_group": "I4/mmm", "property": "optical response and colour of a metal", "method": {"name": "r²SCAN", "program": "dft", "known_error": "In our tests on 21 metals, its reflectance near 633 nm missed the measured one by 4 percentage points in the median, but by 19 to 28 in copper, TiN and AuAl₂, and in an earlier test by 38 in VN."}, "notes": ["The spectrum is that of independent particles, without local fields or spin–orbit coupling. The free electrons' damping isn't calculated, but taken as 0.1 eV. The transitions between bands are smeared by 0.1 eV, and their lifetimes, which would smooth peaks and dips, are left out.", "A reflectance is a flat surface's at normal incidence, and the colour is that of its mirror reflection in daylight. They and ε are means over polarisations. The film is free-standing and has that mean ε, and the sunlight is AM1.5G. The sphere is far smaller than the wavelength, and a value for a range is a mean over photon energy.", "These are the figures of the magnetic order that is given, and can change much with that order. The plasma energy and colour can be far off if the moments are false.", "The lowest plasmon is taken as the first energy at which ε₁ rises through zero with an ε₂ under 2, or under 5 if that zero is sharp. The strongest peak of energy loss can lie far higher. Over 8 eV ε₁ often grazes zero, so the plasmon can be many eV wide, and another zero could have counted. Its energy hasn't been tested against measurement."], "caution": "The crystal's structure or ground state is in some doubt; see the notes after the results.", "values": {"unscreened_plasma_energy_of_free_electrons_eV": 3.96, "least_unscreened_plasma_energy_over_polarisations_eV": 3.09, "polarisation_of_plasmon_and_onset": "across c", "lowest_plasmon_eV": 11.44, "interband_onset_eV": null, "reflectance_percent": {"450 nm": 54, "550 nm": 57, "633 nm": 60, "650 nm": 60}, "permittivity_at_633_nm": {"ε1": -6.5, "ε2": 16}, "interband_ε2": {"0.5 eV": 47, "0.75 eV": 38, "1 eV": 33, "1.25 eV": 25, "1.5 eV": 24, "2 eV": 15, "3 eV": 9.8, "5 eV": 3.2}, "plasmonic_quality_−ε1/ε2_at_633_nm": 0.42, "colour_CIELAB": {"L*": 80, "a*": 0, "b*": 3, "C*": 3}, "sunlight_absorbed_by_an_opaque_piece_percent": 38, "daylight_through_a_10_nm_film_percent": 29, "width_of_hyperbolic_range_eV": 0.0, "absorption_of_a_small_sphere_in_water_um2_per_um3": {"400 to 700 nm": 21, "700 to 1350 nm": 5.7}, "mean_interband_ε2_from_800_to_2500_nm": 33}, "structure": {"cell": {"a": 3.461, "c": 31.791}, "sites": [["Y", "2a", 0, 0, 0], ["Y", "4e", 0, 0, 0.292], ["Mg", "4e", 0, 0, 0.1334], ["Mg", "4e", 0, 0, 0.4272]], "relaxed_in": "r²SCAN", "starting_structure": "a calculated one from the Alexandria database"}, "ground_state": {"method": "r²SCAN", "program": "dft", "energy_above_hull_meV_per_atom": 59, "magnetic_order": "ferromagnetic", "kind_of_order_is_decided_in_this_method": false}, "notes_on_the_results": {"notes": ["The free electrons' plasma energy is 3.96 eV (4.3 across c and 3.1 along c). The plasmon is given for light polarised across c, where the crystal conducts best. With the transitions between bands, the lowest plasmon lies at 11.44 eV, where that polarisation's ε₁ rises through zero and ε₂, with the free electrons' part, is 0.17.", "For light polarised across c, the ε₂ of the transitions between bands is already over 1 at 0.3 eV, the lowest energy that is looked at, so no onset is given. A clear window, in which it stays under 1 just above the plasmon, is looked for only where the plasmon lies under 5 eV.", "At 633 nm, by axis, ε is −3.9 + 16i across c and −12 + 15i along c. Depending on the polarisation, it reflects 55% across c and 68% along c, a contrast of 13 points.", "The absorption of a small sphere of it in water has no strong, clear peak between 0.5 and 5 eV, but rises to 167 μm² per μm³ by 5 eV. The sphere's plasmon needs ε₁ near −3.5 and a small ε₂.", "From 0.80 eV to 0.98 eV, ε₁ is negative for one polarisation and positive for another, and that is the widest of several such stretches. But to count as hyperbolic it has to be larger in size than ε₂ in both, and no such range is 0.05 eV wide. Within that stretch it comes nearest at 0.88 eV, where ε is −19 + 39i across c and 2.7 + 39i along c.", "The remaining notes are on the crystal's structure and ground state.", "The magnetic order is undecided, since the lowest states are too close to rank with confidence. DFT often gives a metal weak moments that the real one lacks, so this one's may not be real."]}, "run_times": {"this_property": ["r²SCAN single point with independent-particle optics (7 atoms, 484 k-points, 242-point k-mesh for the optics, 106 bands, k·p interpolation between the k-points, spin-polarised): 2.4 min on 4 vCPUs (AMD EPYC)."]}}